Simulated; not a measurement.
{"material": "amorphous Si₆₃La₂₀Ca₁₇ oxynitride with 55% N", "family": "silicate glasses and oxynitrides", "design": {"base": "Si", "second": "La", "second_percent": 20, "third": "Ca", "third_percent": 17, "fourth": null, "fourth_percent": 0, "nitrogen": 55}, "nominal_atomic_percent": {"Ca": 7.21, "La": 8.49, "N": 31.66, "O": 25.91, "Si": 26.73}, "method": "One cell of this glass, which learned potentials quenched from the melt and DFT then relaxed. One cell's values scatter about the glass's. Springs kept the hot anions from pairing. So fast a quench leaves more disorder than a real glass has, and the composition may really crystallise or unmix. VASP then calculated the cells in r²SCAN+rVV10 at one k-point, without spin. A cell counts as relaxed if no force is over 0.15 eV/Å. A learned potential proposes how the ions follow a strain or a field, and directions in which it slides are pinned. That can leave one cell's modulus a fifth too high. The moduli are Voigt's averages, an upper bound. Neighbours are counted within 1.32 times the cation's usual distance to its three nearest anions, and their means are over the cations. The mean bond length averages each kind of bond's median. The formation energy is from the elements' crystals and molecules, whose runs had their own cutoff and k-meshes, with no correction. The electrons' responses are plain r²SCAN's. The spectrum is of independent electrons on a finer mesh, with the empty bands raised by HSE06's shift. Tauc's line is fitted where α is 30,000 to 200,000 per cm, and no gap is given where it ends well below the cells' lowest transitions. The index is at 633 nm, from ε∞ in a finite field, with that spectrum's dispersion.", "check_against_measurements": {"summary": "Against measurements on dense films and bulk glasses of oxides and oxynitrides, this method's mean error, and its root-mean-square error in a change, were: density 1% low and 5% (45 cases); Young's modulus 18% low and 21% (29 cases); index 1% high and 3% (34 cases); dielectric constant κ 3% low and 37% (76 cases); Tauc gap 13% low and 23% (31 cases, and 1 with no value). Over amorphous materials of all sorts, they were 1% high and 2% for 50 bond lengths, and 1% high and 13% for 53 coordination numbers. No formation energy or thermal conductivity was compared.", "properties": {"density": {"bar": "met", "least_change_taken_as_resolved": "12%"}, "Young's modulus": {"bar": "missed, with an error in a change of 21% (23% among films), against a bar of 11% and 64% for predicting no change", "least_change_taken_as_resolved": "26%"}, "refractive index": {"bar": "missed, with an error in a change of 4.1% among films, against a bar of 3.5% and 19% for predicting no change", "least_change_taken_as_resolved": "7%"}, "dielectric constant κ": {"bar": "missed, with an error in a change of 37% (45% among films), against a bar of 15% and 90% for predicting no change", "least_change_taken_as_resolved": "57%"}, "Tauc gap": {"bar": "missed, with an error in a change of 23%, against a bar of 9% and 39% for predicting no change", "least_change_taken_as_resolved": "26%"}, "mean bond length": {"bar": "missed, with an error in a change of 2.7% among films, against a bar of 2% and 22% for predicting no change", "least_change_taken_as_resolved": "4%"}, "mean coordination number": {"bar": "missed, with an error in a change of 13% (15% among films), against a bar of 10% and 69% for predicting no change", "least_change_taken_as_resolved": "17%"}}}, "atoms_in_the_cell": {"Ca": 8, "La": 8, "N": 32, "O": 26, "Si": 27}, "density_g_per_cm3": 3.898, "youngs_modulus_gpa": 131.327, "mean_coordination": 5.209, "mean_bond_length_angstrom": 2.164, "formation_energy_ev_per_atom": -2.182, "bulk_modulus_gpa": 97.171, "shear_modulus_gpa": 51.511, "failures": [], "structure_from_the_learned_potential": {"cubic_cell_side_angstrom": 10.938, "positions_angstrom": {"Ca": [[6.226, 0.523, 8.148], [5.144, 7.204, 7.651], [6.104, 7.374, 3.13], [2.601, 4.88, 0.203], [0.435, 5.022, 3.016], [10.589, 5.244, 9.024], [10.938, 10.216, 0.472], [8.796, 9.19, 3.028]], "La": [[0.311, 8.83, 6.356], [3.738, 2.688, 3.063], [9.314, 2.24, 1.153], [0.136, 2.933, 5.685], [6.85, 3.492, 5.892], [6.659, 4.429, 9.516], [1.685, 1.527, 9.001], [3.534, 9.869, 1.939]], "N": [[8.282, 8.525, 7.506], [2.527, 9.817, 8.753], [1.705, 7.014, 2.378], [10.434, 0.901, 4.081], [8.586, 6.455, 9.3], [0.214, 1.615, 10.819], [10.899, 5.923, 0.545], [8.686, 1.748, 6.015], [3.625, 6.74, 4.332], [4.161, 0.682, 10.184], [8.168, 9.071, 10.194], [3.335, 5.488, 7.023], [2.585, 2.611, 6.988], [0.56, 2.74, 2.432], [7.83, 7.642, 4.899], [4.549, 9.465, 4.126], [2.13, 1.636, 4.487], [1.719, 0.484, 1.973], [5.496, 1.114, 1.939], [8.83, 4.795, 4.72], [4.4, 8.946, 10.917], [10.709, 9.465, 8.826], [3.807, 6.387, 9.571], [3.882, 0.143, 6.371], [6.443, 10.049, 6.091], [1.767, 8.947, 4.349], [10.694, 8.526, 2.066], [10.575, 7.193, 4.491], [1.435, 8.4, 10.86], [5.539, 1.411, 4.624], [4.393, 6.771, 1.498], [1.32, 7.227, 8.199]], "O": [[1.785, 4.65, 9.06], [1.203, 0.411, 6.732], [6.942, 9.157, 1.653], [9.516, 6.276, 6.753], [1.534, 4.861, 5.018], [9.072, 4.648, 2.15], [6.735, 0.335, 10.616], [4.108, 4.099, 5.218], [8.198, 6.696, 0.916], [7.506, 2.811, 3.22], [8.649, 0.209, 8.36], [6.508, 5.173, 3.303], [5.19, 3.445, 7.611], [8.851, 10.875, 1.136], [3.431, 8.414, 6.458], [10.359, 2.502, 7.978], [2.931, 4.759, 2.549], [7.819, 0.366, 3.649], [5.813, 2.841, 10.812], [2.682, 2.712, 0.569], [8.886, 4.215, 10.662], [4.915, 9.554, 8.349], [6.181, 7.021, 10.248], [7.655, 2.615, 8.207], [9.093, 9.966, 5.411], [6.933, 5.894, 7.333]], "Si": [[8.278, 6.793, 7.703], [3.331, 8.45, 4.757], [1.223, 8.599, 9.223], [9.042, 9.538, 8.744], [9.293, 5.471, 0.707], [5.188, 10.717, 5.186], [9.005, 0.597, 4.827], [8.947, 1.736, 7.706], [0.642, 7.449, 1.032], [5.452, 1.299, 0.22], [1.346, 1.959, 1.087], [7.787, 7.418, 10.418], [3.996, 10.006, 9.758], [2.5, 1.152, 6.053], [2.506, 6.024, 8.484], [3.014, 5.43, 5.31], [4.571, 7.285, 10.828], [3.779, 3.771, 6.895], [7.918, 4.467, 3.318], [0.682, 7.997, 3.415], [3.563, 9.764, 7.379], [7.566, 10.098, 0.503], [9.149, 6.482, 5.079], [3.253, 6.352, 2.628], [7.74, 9.026, 5.926], [6.549, 1.364, 3.261], [0.934, 1.234, 3.325]]}}, "structure_relaxed_by_dft": {"cubic_cell_side_angstrom": 10.917, "positions_angstrom": {"Ca": [[6.181, 0.599, 8.13], [5.144, 7.204, 7.675], [6.105, 7.378, 3.132], [2.559, 4.869, 0.207], [0.405, 5.017, 3.009], [10.546, 5.163, 8.941], [10.886, 10.2, 0.452], [8.799, 9.179, 3.035]], "La": [[0.314, 8.878, 6.353], [3.707, 2.644, 3.039], [9.226, 2.242, 1.101], [0.124, 2.947, 5.657], [6.794, 3.514, 5.847], [6.628, 4.437, 9.473], [1.682, 1.529, 9.0], [3.39, 9.74, 1.929]], "N": [[8.292, 8.515, 7.494], [2.534, 9.791, 8.742], [1.717, 6.996, 2.381], [10.415, 0.842, 4.079], [8.58, 6.45, 9.291], [0.169, 1.616, 10.789], [10.9, 5.91, 0.538], [8.648, 1.765, 5.987], [3.638, 6.724, 4.33], [4.164, 0.696, 10.148], [8.163, 9.066, 10.177], [3.334, 5.469, 7.015], [2.544, 2.598, 6.974], [0.541, 2.733, 2.446], [7.822, 7.615, 4.909], [4.556, 9.436, 4.108], [2.117, 1.61, 4.481], [1.704, 0.489, 1.953], [5.486, 1.135, 1.936], [8.904, 4.778, 4.682], [4.397, 8.926, 10.907], [10.7, 9.471, 8.835], [3.812, 6.35, 9.56], [3.878, 0.144, 6.358], [6.427, 10.037, 6.096], [1.785, 8.93, 4.342], [10.7, 8.521, 2.066], [10.56, 7.208, 4.503], [1.465, 8.403, 10.855], [5.529, 1.424, 4.621], [4.395, 6.747, 1.504], [1.316, 7.215, 8.194]], "O": [[1.774, 4.629, 9.038], [1.2, 0.376, 6.729], [6.937, 9.119, 1.654], [9.504, 6.231, 6.755], [1.533, 4.862, 5.001], [9.04, 4.628, 2.1], [6.731, 0.343, 10.6], [4.106, 4.07, 5.211], [8.2, 6.695, 0.917], [7.52, 2.8, 3.204], [8.629, 0.234, 8.341], [6.529, 5.159, 3.372], [5.164, 3.393, 7.601], [8.832, 10.855, 1.159], [3.436, 8.39, 6.458], [10.325, 2.54, 7.948], [2.934, 4.731, 2.547], [7.792, 0.351, 3.645], [5.835, 2.835, 10.773], [2.634, 2.704, 0.529], [8.873, 4.208, 10.598], [4.931, 9.546, 8.345], [6.17, 7.015, 10.224], [7.626, 2.641, 8.183], [9.066, 9.951, 5.413], [6.918, 5.887, 7.306]], "Si": [[8.27, 6.785, 7.693], [3.347, 8.431, 4.761], [1.233, 8.588, 9.214], [9.03, 9.539, 8.731], [9.287, 5.467, 0.668], [5.186, 10.697, 5.168], [8.978, 0.598, 4.818], [8.913, 1.758, 7.672], [0.657, 7.437, 1.031], [5.442, 1.3, 0.227], [1.299, 1.963, 1.082], [7.774, 7.416, 10.401], [4.004, 9.992, 9.748], [2.486, 1.137, 6.044], [2.5, 6.011, 8.472], [3.023, 5.415, 5.301], [4.567, 7.264, 10.813], [3.748, 3.746, 6.895], [7.944, 4.449, 3.316], [0.692, 7.982, 3.423], [3.57, 9.753, 7.372], [7.55, 10.077, 0.51], [9.15, 6.465, 5.08], [3.26, 6.319, 2.636], [7.719, 9.009, 5.927], [6.535, 1.363, 3.256], [0.917, 1.214, 3.322]]}}, "run_times": ["melt and quench on the learned potential PET-MAD-S 1.6 (with VASP's single points, to correct its pressure), 6 runs (99 to 104 atoms): 4,248 to 9,092 s each on 4 vCPUs (AMD EPYC, Intel Xeon).", "r²SCAN+rVV10 relaxation in VASP, 6 runs (99 to 104 atoms): 272 to 1,359 s each on 16 vCPUs (AMD EPYC, Intel Xeon).", "r²SCAN response to a field in VASP, 4 runs (99 to 104 atoms): 1,088 to 3,523 s each on 16 vCPUs (AMD EPYC, Intel Xeon).", "r²SCAN+rVV10 force constants in VASP, 4 runs (99 to 104 atoms): 584 to 2,561 s each on 16 vCPUs (AMD EPYC, Intel Xeon).", "r²SCAN+rVV10 elastic constants in VASP, 6 runs (99 to 104 atoms): 911 to 1,607 s each on 16 vCPUs (AMD EPYC, Intel Xeon).", "HSE06 levels in VASP, 4 runs (99 to 104 atoms): 122 to 262 s each on 16 vCPUs (AMD EPYC, Intel Xeon).", "r²SCAN optical spectrum in VASP, 4 runs (99 to 104 atoms): 705 to 1,059 s each on 16 vCPUs (AMD EPYC, Intel Xeon)."]}